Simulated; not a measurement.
{"film": "amorphous In–Ga–Zn oxide (In:Ga:Zn = 2:1:1)", "defect": "one added H", "method": "Plane-wave PAW DFT in VASP 6.6.1, with the potentials In_d, Ga_d_GW, Zn, O and H, at 450 eV, in a periodic amorphous cell of about 72 metal atoms, made self-consistent at the one k-point (¼, ¼, ¼). Each run begins with a rough one in PBEsol, which in a charged cell gives a BRMIX warning, as it starts from neutral atoms. Every run is a single point at a structure that r²SCAN relaxed in our DFT code, in a cell that a learned potential had quenched. A defect's structure is a minimum from a search about one site. It needn't be the lowest there, nor its charge the stable one. The cell has one defect for about 100 O, and a uniform background cancels any charge. Its O are matched to the perfect film's by the least movement, which also names any vacant site, and a distance from the defect is from the nearest of that site and its H. r²SCAN and LAK are meta-GGAs, and HSE06 is a screened hybrid. A quadrupole coupling, as NMR sees it, is C_Q = eQV_zz/h, where V_zz is the largest principal value in size of the electric field gradient at the nucleus, with the atoms at rest and no spin. η is that tensor's asymmetry, from 0 to 1, and near 1 the sign of C_Q means little. Q is 2.85783 for ²H, −25.58 for ¹⁷O, 772 for ¹¹⁵In, 107 for ⁷¹Ga and 122 for ⁶⁷Zn, in mb (Pyykkö, Mol. Phys. 116, 1328, 2018), the last good to 8%. The cores are frozen, so their polarisation is left out. The atoms described are any H, any hydroxyl's O, the nearest metal to any H on metal and, where electrons are trapped, the nearby metal or pair of metals whose spheres gain most s electrons in r²SCAN. Beside an H, those must also match the metals that hold the electrons in our DFT code. If that leaves no O or no metal, the most changed one is added, which is that within 4 Å whose 1s level the defect moves most, up or down. In, Ga and Zn count as bonded to O within 2.65, 2.35 and 2.5 Å, and to H within 2.45, 2.2 and 2.25, and H to O within 1.3.", "film's_making": "The film is modelled by 8 cubic, periodic and stoichiometric cells of 171 atoms, with no surface and no hydrogen of their own. A learned potential cooled each from a melt, at 10 K/ps from 1,900 to 700 K, at no pressure. r²SCAN relaxed the cells to zero pressure, though a cube keeps a shear stress of about 1 GPa, and aged them: it put a vacancy (neutral, and +2) or a proton at each O, or a hydride beside each metal atom, relaxed, undid that and relaxed again, and kept any form that was over 0.04 eV lower with no O–O or metal–metal bond. A wider search can still find lower ones. A sputtered or ALD film isn't made so, and its structure may differ.", "known_errors": "Against PySCF's r²SCAN with all electrons in 11 small molecules, the gradients at In, Ga and Zn were on average 10 to 12% too small with the usual potentials, and 2 to 4% with semicore ones, which free the next s and p shells. With either they were about 4% too small at O, and 3% too large at H. In four cells of amorphous InGaZnO₄, semicore potentials raised In's by 10%, Ga's by 9% and Zn's by 4%. No value here is corrected for that. In five defects' cells with the usual potentials, a cutoff of 600 eV or four k-points moved an element's in r²SCAN by under 1% on average. No larger cell was tried, and no second code has repeated a film.", "lab_check": "Against seven measured couplings of Zn, Ga and O in crystalline oxides and hydroxides, r²SCAN's median miss was 20%, which misses our bar of 15%, LAK's 20% and HSE06's 18%. r²SCAN's were 20 to 26% too small at three Ga, 43% at the one Zn, and up to 17% too large at three O. With semicore potentials, which we tried afterwards, its median miss was 18%. We found none at In or H, or in a film.", "series": "Quadrupole couplings: added H atoms in amorphous In–Ga–Zn oxide (In:Ga:Zn = 2:1:1)", "cell": {"name": "cell 7, site 149", "atoms_with_no_defect": "In36 Ga18 Zn18 O99", "side_Å": 13.11, "film's_density_g/cm³": 6.1}, "charge": "+1", "hydrogen_is": "a hydroxyl", "atoms_within_4_Å_of_the_defect_or_described_below,_by_their_numbers_in_this_cell,_xyz_in_Å": "H 171: 0.00 0.00 0.00; O 78: 0.13 0.94 -0.25; O 149: -0.02 -1.67 1.40; O 108: 0.63 -1.92 -1.30; Zn 56: -0.36 1.18 -2.23; In 29: 2.30 1.38 -0.01; O 76: 2.03 0.26 1.88; O 120: -1.83 0.01 2.13; In 33: 0.17 0.66 2.73; In 21: 2.05 -1.88 1.53; In 2: -0.86 3.04 0.41; In 32: -3.04 -0.75 0.64; O 82: 2.70 0.23 -1.74; O 138: -1.25 -0.39 -2.99; In 28: -0.34 -3.29 0.00; O 163: -1.24 2.81 -1.64; Ga 43: -0.35 -1.97 -2.88; O 92: -2.41 -2.68 0.07; O 102: 0.32 2.82 2.29; Zn 67: -1.19 -1.81 2.94; O 142: 1.57 3.41 -0.15; In 18: 2.61 -1.97 -1.94", "about_this_form": ["A wider search in r²SCAN has since found a lower form at this site and charge."], "nuclei": [{"nucleus": "²H of atom 171", "is": "a hydroxyl's H", "neighbours_(and_how_many_O_each_metal_has)": "nearest O at 0.978 and 2.18 Å; its O has Zn at 2.06 Å (4 O), In at 2.23 Å (5 O), In at 2.42 Å (6 O)", "C_Q_MHz": {"r²SCAN": 0.259, "LAK": 0.259, "HSE06": 0.26}, "η": {"r²SCAN": 0.04, "LAK": 0.04, "HSE06": 0.04}}, {"nucleus": "¹⁷O of atom 78", "is": "a hydroxyl's O", "neighbours_(and_how_many_O_each_metal_has)": "Zn at 2.06 Å (4 O), In at 2.23 Å (5 O), In at 2.42 Å (6 O); H at 0.978 Å", "from_the_defect_Å": 0.98, "in_the_perfect_film": "Zn at 2.06 Å (4 O), In at 2.16 Å (5 O), In at 2.20 Å (6 O), In at 2.22 Å (6 O)", "moved_from_there_Å": 0.31, "in_the_perfect_film_in_r²SCAN": {"C_Q_MHz": 2.95, "η": 0.68}, "C_Q_MHz": {"r²SCAN": -5.68, "LAK": -5.91, "HSE06": -5.73}, "η": {"r²SCAN": 0.16, "LAK": 0.13, "HSE06": 0.16}}, {"nucleus": "¹¹⁵In of atom 2", "is": "the most changed metal within 4 Å", "neighbours": "O at 2.10, 2.12, 2.12, 2.23, 2.42 and 2.52 Å; nearest metal Zn at 3.27 Å", "from_the_defect_Å": 3.18, "in_the_perfect_film": "O at 2.10, 2.11, 2.15, 2.20, 2.27 and 2.60 Å; nearest metal Zn at 3.15 Å", "moved_from_there_Å": 0.12, "in_the_perfect_film_in_r²SCAN": {"C_Q_MHz": 149, "η": 0.66}, "C_Q_MHz": {"r²SCAN": -127, "LAK": -126, "HSE06": -135}, "η": {"r²SCAN": 0.77, "LAK": 0.77, "HSE06": 0.76}}], "other_atoms_within_4_Å": {"columns": "the atom (and its neighbours), its distance from the defect in Å, C_Q in MHz in the perfect film in r²SCAN, the same here in r²SCAN, LAK and HSE06, and η here in r²SCAN", "rows": ["O 149 (In2Zn, was In3Zn) 2.18 3.38 2.67 2.44 2.83 0.77", "O 108 (In2Ga) 2.40 4.65 3.95 3.66 4.15 0.38", "Zn 56 (4 O) 2.55 -19.0 20.5 20.8 20.8 0.79", "In 29 (5 O) 2.68 -173 -179 -176 -191 0.51", "O 76 (In4) 2.78 -1.04 -2.17 -2.10 -2.22 0.55", "O 120 (In3Zn) 2.81 -3.09 -4.07 -3.89 -4.28 0.54", "In 33 (5 O, was 6 O) 2.82 -244 257 254 271 0.97", "In 21 (5 O) 3.18 92 -105 -104 -110 0.52", "In 32 (4 O) 3.20 -260 228 226 244 0.91", "O 82 (In3) 3.22 5.91 6.20 5.70 6.49 0.75", "O 138 (GaZn2) 3.26 5.33 5.30 4.95 5.47 0.43", "In 28 (5 O) 3.30 175 212 210 223 0.65", "O 163 (InGaZn) 3.48 5.28 5.65 5.19 5.89 0.41", "Ga 43 (4 O) 3.51 10.9 11.6 11.7 12.2 0.70", "O 92 (In4) 3.60 -2.37 -2.30 -2.25 -2.33 0.64", "O 102 (In4) 3.65 -2.98 3.30 3.09 3.51 0.81", "Zn 67 (4 O) 3.65 27.2 -25.8 -26.2 -27.1 0.91", "O 142 (In4) 3.76 3.67 3.59 3.37 3.79 0.50", "In 18 (6 O) 3.80 -206 -240 -240 -253 0.41"]}, "run_times": ["r²SCAN ground state, with core levels and field gradients, in VASP, 2 runs (171 to 172 atoms): 644 to 834 s each on 16 vCPUs (AMD EPYC, Intel Xeon).", "LAK ground state, with core levels and field gradients, in VASP (172 atoms): 759 s on 16 vCPUs (Intel Xeon).", "HSE06 ground state, with core levels and field gradients, in VASP (172 atoms): 3,688 s on 16 vCPUs (AMD EPYC)."]}